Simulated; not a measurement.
{"formula": "K2PtNp3O12", "space_group": "R-3m", "property": "refractive index and optical absorption", "method": {"name": "r²SCAN by independent particles, moved to HSE06's gap, without excitons, local fields, phonons or spin–orbit coupling", "program": "dft", "known_error": "We have no test on magnets, and in our tests on 54 other crystals with direct gaps over 1.2 eV, it missed the refractive index measured below the gap by 3% on average."}, "notes": ["Spin–orbit coupling, which is left out, splits a partly filled f shell, and may change the gap and this spectrum markedly.", "The onsets share the error of HSE06's gap. We have no test on such magnets, and in our tests on four magnetic dioxides of actinides HSE06 missed the measured gap by 0.3 eV on average.", "Coordinates of k are in the reciprocal axes of the conventional cell.", "The remaining notes are on the crystal's structure and ground state.", "A partly filled 5f shell has several states in r²SCAN, and a calculation can end in one that is up to 0.1 eV per atom above the lowest, with another gap and another ranking of the magnetic orders.", "The ground state's moments on neptunium are the spins alone, without the orbital moments that spin–orbit coupling brings. The real moments on neptunium, and their order, may be quite different, or they may vanish.", "r²SCAN puts the filled 5f levels of neptunium too high and the empty ones too low, so the real gap may be much wider than r²SCAN's, as it was by 1.5 to 2 eV in our tests of three dioxides.", "With spin–orbit coupling a gap in r²SCAN is usually too narrow, so it needn't be nearer the real one than the gap without.", "r²SCAN can choose the wrong magnetic order, or give one to a crystal that really has none."], "caution": "Some of these results are doubtful; see the notes after them.", "structure": {"cell": {"a": 7.798, "c": 17.754}, "sites": [["K", "6c", 0, 0, 0.3496], ["Pt", "3a", 0, 0, 0], ["Np", "9d", 0.5, 0, 0.5], ["O", "18h", 0.1237, 0.8763, 0.9403], ["O", "18h", 0.1256, 0.8744, 0.1956]], "relaxed_in": "r²SCAN", "starting_structure": "a calculated one from the Alexandria database"}, "values": {"refractive_index_at_long_wavelengths": 2.19, "electronic_permittivity": 4.8, "refractive_index_at_589_nm": 2.32, "refractive_index_at_589_nm_by_polarisation": {"across c": 2.29, "along c": 2.39}, "birefringence_at_long_wavelengths": 0.089, "birefringence_at_589_nm": 0.102, "abbe_number": null, "onset_of_direct_absorption_at_1_per_μm_eV": 2.97, "onset_above_band_gap_eV": 0.4, "onset_of_direct_absorption_at_10_per_μm_eV": 3.57, "direct_absorption_at_589_nm_per_μm": 0, "efficiency_of_an_ideal_solar_cell_0.5_μm_thick_by_direct_absorption_percent": 4.5}, "ground_state": {"method": "r²SCAN", "program": "dft", "energy_above_hull_meV_per_atom": 71, "magnetic_order": "ferrimagnetic", "kind_of_order_is_decided_in_this_method": false}, "notes_on_the_results": {"notes": ["Every transition is moved up by 1.20 eV, which makes the least direct gap 2.58 eV, as in HSE06. That is also its band gap.", "The transition across r²SCAN's least direct gap, at the zone-boundary point k = (0, 0, 1.5), is forbidden or nearly so: its Kane energy 2|p|²/m is under 0.01 eV. The first transition at that point whose mean Kane energy is 1 eV or more lies 2.58 eV higher.", "Direct absorption that is under 1 per μm, but can still matter in a thick piece, begins at the least direct gap of 2.58 eV.", "The polarisations' onsets lie close together: their spread, from where one reaches 1 per μm to where all do, is 0.07 eV.", "Up to 10 eV, the mean ε₂, smoothed by 0.1 eV, has peaks of 5.2 at 4.2 eV, 4.7 at 5.2 eV and 5.6 at 7.1 eV.", "The mean index rises by 0.1278 from 656 to 486 nm, for an Abbe number of 10.4, which doesn't count, since the crystal absorbs at or near those wavelengths.", "Sunlight (AM1.5G) offers 5.3 mA/cm² above the band gap of 2.58 eV, of which a film 500 nm thick on a mirror, with no reflection at its front, absorbs 2.2. With only the radiative loss of a perfect absorber with that gap, a film's efficiency would be 4.5%.", "In a magnet one shift for all transitions is crude, and those within an ion's own shell, which colour many such crystals, are missing. With Np, spin–orbit coupling could lower the edge by anything from almost nothing to about 1.2 eV, and no value from this spectrum is corrected for that. If p, d or f levels of Pt and Np form a band edge, spin–orbit coupling mixes them, which can brighten a weak or forbidden transition, though not one that parity forbids. r²SCAN misplaces the f levels of Np, so the transitions from or to them are unreliable.", "The order of its spins splits polarisations that the given structure makes alike, so the spread of the onsets is unsure, and the birefringence may owe something to that order.", "The remaining notes are on the crystal's structure and ground state.", "The magnetic order is undecided, since the lowest states are too close to rank with confidence.", "The gap depends on the order: in r²SCAN and on the same k-points, another state, with opposed spins and no net moment, has a gap that is 0.07 eV wider."]}, "run_times": {"this_property": ["HSE06 single point with band energies, 2 runs (18 atoms, 3×3×3 k-mesh, bands at 5 k-points, spin-polarised): 4.1 to 6.7 min each on 16 vCPUs (Intel Xeon).", "PBEsol+U single point, 2 runs (18 atoms, 2×2×2 k-mesh, spin-polarised): 11 to 13 s each on 4 vCPUs (AMD EPYC).", "PBEsol+U search for the lowest filling of the orbitals (18 atoms, 2×2×2 k-mesh, spin-polarised, light settings): 20 s on 4 vCPUs (AMD EPYC).", "r²SCAN single point with independent-particle optics, 2 runs (18 atoms, 6×6×6 k-mesh, spin-polarised): 96 s (1 k-point for the optics, 66 empty bands) and 17 min (104 empty bands, k·p interpolation between the k-points) on 16 vCPUs (Intel Xeon).", "Together these used 7.8 vCPU-hours."]}}